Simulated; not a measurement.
{"formula": "Au5Al3", "space_group": "P4/mmm", "property": "optical response and colour of a metal", "method": {"name": "r²SCAN", "program": "dft", "known_error": "In our tests on 21 metals, its reflectance near 633 nm missed the measured one by 4 percentage points in the median, but by 19 to 28 in copper, TiN and AuAl₂, and in an earlier test by 38 in VN."}, "notes": ["The spectrum is that of independent particles, without local fields or spin–orbit coupling. The free electrons' damping isn't calculated, but taken as 0.1 eV. The transitions between bands are smeared by 0.1 eV, and their lifetimes, which would smooth peaks and dips, are left out.", "A reflectance is a flat surface's at normal incidence, and the colour is that of its mirror reflection in daylight. They and ε are means over polarisations. The film is free-standing and has that mean ε, and the sunlight is AM1.5G. The sphere is far smaller than the wavelength, and a value for a range is a mean over photon energy.", "r²SCAN puts the filled d bands of Au too high, so any transitions from them begin too low, in a true metal by some tenths of an eV.", "The lowest plasmon is taken as the first energy at which ε₁ rises through zero with an ε₂ under 2, or under 5 if that zero is sharp. The strongest peak of energy loss can lie far higher. Over 8 eV ε₁ often grazes zero, so the plasmon can be many eV wide, and another zero could have counted. Its energy hasn't been tested against measurement."], "values": {"unscreened_plasma_energy_of_free_electrons_eV": 6.69, "least_unscreened_plasma_energy_over_polarisations_eV": 4.29, "polarisation_of_plasmon_and_onset": "across c", "lowest_plasmon_eV": 15.44, "interband_onset_eV": null, "reflectance_percent": {"450 nm": 62, "550 nm": 64, "633 nm": 67, "650 nm": 68}, "permittivity_at_633_nm": {"ε1": -8.2, "ε2": 20}, "interband_ε2": {"0.5 eV": 73, "0.75 eV": 47, "1 eV": 28, "1.25 eV": 27, "1.5 eV": 25, "2 eV": 19, "3 eV": 13, "5 eV": 4.6}, "plasmonic_quality_−ε1/ε2_at_633_nm": 0.41, "colour_CIELAB": {"L*": 84, "a*": 1, "b*": 2, "C*": 3}, "sunlight_absorbed_by_an_opaque_piece_percent": 30, "daylight_through_a_10_nm_film_percent": 22, "width_of_hyperbolic_range_eV": 0.0, "absorption_of_a_small_sphere_in_water_um2_per_um3": {"400 to 700 nm": 15, "700 to 1350 nm": 3.6}, "mean_interband_ε2_from_800_to_2500_nm": 38}, "structure": {"cell": {"a": 3.402, "c": 11.353}, "sites": [["Au", "1a", 0, 0, 0], ["Au", "2g", 0, 0, 0.2413], ["Au", "2h", 0.5, 0.5, 0.3804], ["Al", "1b", 0, 0, 0.5], ["Al", "2h", 0.5, 0.5, 0.1322]], "relaxed_in": "r²SCAN", "starting_structure": "a calculated one from the Alexandria database"}, "ground_state": {"method": "r²SCAN", "program": "dft", "energy_above_hull_meV_per_atom": 47, "magnetic_order": "none"}, "notes_on_the_results": {"notes": ["The free electrons' plasma energy is 6.69 eV (7.6 across c and 4.3 along c). The plasmon is given for light polarised across c, where the crystal conducts best. That polarisation's ε₁ first rises through zero at 6.86 eV, but with an ε₂ of 4.0 that is too damped to count as a plasmon. With such a loss a zero counts only if its width is under a fifth of its energy, and this one's width is more than that energy. The lowest zero that is sharp, or has little loss, is the plasmon at 15.44 eV.", "For light polarised across c, the ε₂ of the transitions between bands is already over 1 at 0.3 eV, the lowest energy that is looked at, so no onset is given. A clear window, in which it stays under 1 just above the plasmon, is looked for only where the plasmon lies under 5 eV.", "At 633 nm, by axis, ε is −15 + 16i across c and 6.3 + 28i along c. Depending on the polarisation, it reflects 73% across c and 56% along c, a contrast of 17 points.", "The absorption of a small sphere of it in water has no strong, clear peak between 0.5 and 5 eV, but rises to 113 μm² per μm³ by 5 eV. The sphere's plasmon needs ε₁ near −3.5 and a small ε₂.", "From 1.12 eV to 2.30 eV, ε₁ is negative for one polarisation and positive for another. But to count as hyperbolic it has to be larger in size than ε₂ in both, and no such range is 0.05 eV wide. Within that stretch it comes nearest at 1.72 eV, where ε is −23 + 19i across c and 9.5 + 24i along c."]}, "run_times": {"this_property": ["r²SCAN single point with independent-particle optics (8 atoms, 486 k-points, 94 bands, k·p interpolation between the k-points): 46 s on 4 vCPUs (AMD EPYC)."]}}